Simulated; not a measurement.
{"formula": "Ni14RhPt", "space_group": "Amm2", "property": "Bader charges", "method": {"name": "r²SCAN, with Bader's analysis of the density", "program": "our DFT code", "known_error": "In our tests on over 100 crystals, our DFT code's and VASP's mean charges of an element differed by 0.01 e in the median, and by about 0.3 e at most, in perchlorates, where our DFT code's match a calculation with all the electrons."}, "notes": ["Sites are numbered by element in the order of the structure's list, and are given only where an element's atoms differ by 0.05 e or more.", "A Bader charge is not an oxidation state: in a salt it's usually smaller, and in an alloy it also counts how the atoms share the space.", "Our own script averages the atoms' charges, and gives any maximum of the density on a bond between two like atoms of a non-metal or metalloid to those atoms.", "Electrons between the atoms, as in an electride, count as an atom's unless the density has a maximum there.", "The values leave out spin–orbit coupling.", "The remaining notes are on the crystal's structure and ground state.", "r²SCAN can give a metal moments that are too large, or that the real one lacks, and can choose the wrong order."], "structure": {"cell": {"a": 8.174, "b": 5.077, "c": 8.647}, "sites": [["Ni", "2a", 0, 0, -0.0004], ["Ni", "2a", 0, 0, 0.5], ["Ni", "4c", 0.244, 0, 0.1656], ["Ni", "4c", 0.2452, 0, 0.6666], ["Ni", "4d", 0, 0.2497, 0.7496], ["Ni", "4e", 0.5, 0.2494, 0.5864], ["Ni", "8f", 0.2419, 0.2484, 0.9194], ["Rh", "2b", 0.5, 0, 0.8378], ["Pt", "2b", 0.5, 0, 0.3374]], "relaxed_in": "r²SCAN", "starting_structure": "a calculated one from the Alexandria database"}, "values": {"mean_charges_e": {"Ni": 0.06, "Rh": -0.23, "Pt": -0.63}, "charges_of_unlike_sites_e": {"Ni1": -0.04, "Ni2": -0.04, "Ni3": 0.11, "Ni4": 0.07, "Ni5": -0.01, "Ni6": 0.14, "Ni7": 0.08}, "mean_basin_volumes_Å3": {"Ni": 10.7, "Rh": 13.8, "Pt": 15.8}}, "ground_state": {"method": "r²SCAN", "program": "our DFT code", "energy_above_hull_meV_per_atom": 37, "magnetic_order": "ferromagnetic"}, "run_times": {"this_property": ["Our DFT code, r²SCAN single point with Bader charges (16 atoms, 1,200 k-points, spin-polarised): 3.6 min on 16 vCPUs (AMD EPYC)."]}}